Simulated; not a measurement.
{"formula": "LaAg5Al2", "space_group": "Immm", "property": "plasma frequency and Fermi velocity", "method": {"name": "r²SCAN", "program": "The DFT code and BoltzTraP2 26.3.1", "known_error": "In our tests on 28 metals, its plasma frequencies missed the measured ones by 13% in the median and were mostly too high, most of all in the magnets Fe and FeSn, at 1.7 and 2.6 times the measured."}, "notes": ["BoltzTraP2 interpolated the bands from 1976 irreducible k-points. The sums over the Fermi surface are at 300 K, without spin–orbit coupling. The plasma frequency is Drude's, unscreened. All electrons are taken to have one mean free path λ, which isn't calculated. Correlations that make electrons heavier are left out."], "structure": {"cell": {"a": 4.179, "b": 7.526, "c": 10.259}, "sites": [["La", "2a", 0, 0, 0], ["Ag", "2d", 0.5, 0, 0.5], ["Ag", "8l", 0, 0.1882, 0.3546], ["Al", "4j", 0.5, 0, 0.248]], "relaxed_in": "r²SCAN", "starting_structure": "a calculated one from the Alexandria database"}, "values": {"plasma_frequency_eV": 5.01, "rms_fermi_velocity_1e5_m_per_s": 6.78, "resistivity_times_mean_free_path_1e-16_ohm_m2": 14.0, "lowest_plasma_frequency_eV": 4.48, "highest_plasma_frequency_eV": 5.76, "resistivity_times_mean_free_path_along_best_axis_1e-16_ohm_m2": 10.8, "resistivity_times_mean_free_path_along_worst_axis_1e-16_ohm_m2": 16.6}, "ground_state": {"method": "r²SCAN", "program": "dft", "energy_above_hull_meV_per_atom": 91, "magnetic_order": "none"}, "notes_on_the_results": {"notes": ["The plasma frequency is 5.76 eV along a, 4.69 along b and 4.48 along c, with a root mean square of 5.01. On their own k-mesh, these sums have 0.42 states per eV and atom at the Fermi level.", "The resistivity times λ is 10.8 × 10⁻¹⁶ Ω m² along a, 16.2 along b and 16.6 along c, with a harmonic mean of 14.0."]}, "run_times": {"this_property": ["r²SCAN single point with band energies (8 atoms, 288 k-points, bands at 98 k-points): 22 s on 4 vCPUs (AMD EPYC).", "r²SCAN single point with band energies, 7 runs (8 atoms, 288 k-points): from 9 s (bands at 244 k-points) to 22 s (bands at 988 k-points) on 16 vCPUs (AMD EPYC), summing to 1.9 min.", "BoltzTraP2, band interpolation and Boltzmann transport, 4 runs (8 atoms, 6 bands): from 8 s (244 irreducible k-points) to 43 s (1,976 irreducible k-points) on 4 vCPUs (AMD EPYC), summing to 74 s.", "Together these used 36 vCPU-minutes."]}}